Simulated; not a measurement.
{"formula": "Ti2NbIr", "space_group": "Fm-3m", "property": "Mössbauer parameters", "of": {"nucleus": "193Ir"}, "method": {"name": "r²SCAN", "program": "dft", "known_error": "In our tests its isomer shifts missed 7 measured ones by 0.12 mm/s on average, of a range of 2.5, but none was in an alloy."}, "notes": ["The parameters are for atoms at rest. They are calculated with harder PAW data than usual. Velocities are for the γ ray of 73 keV.", "The isomer shift is against Ir metal, from the density at the nucleus by a straight line that is fitted to the measured shifts of 7 sites. So few sites make the known error itself unsure, and five of them are complex ions, which we calculated in salts of our own choice.", "The values leave out spin–orbit coupling."], "caution": "The crystal's structure or ground state is in some doubt; see the notes after the results.", "structure": {"cell": {"a": 6.298}, "sites": [["Ti", "8c", 0.25, 0.25, 0.25], ["Nb", "4a", 0, 0, 0], ["Ir", "4b", 0.5, 0.5, 0.5]], "relaxed_in": "r²SCAN", "starting_structure": "a calculated one from the Alexandria database"}, "values": {"sites": {"Ir": {"isomer_shift_mm_per_s": 1.65, "quadrupole_splitting_mm_per_s": 0}}}, "ground_state": {"method": "r²SCAN", "program": "dft", "energy_above_hull_meV_per_atom": 49, "magnetic_order": "none"}, "notes_on_the_results": {"notes": ["By Löwdin's projections, Ir's d orbitals hold 7.89 electrons. These counts move charge from anions to cations, so they compare only between sites with like neighbours, and to about 0.03 electron.", "The remaining notes are on the crystal's structure and ground state.", "The crystal lies 49 meV per atom above another structure of this formula, one from OQMD in space group Ama2."]}, "run_times": {"this_property": ["r²SCAN single point with electric field gradients, 2 runs (4 atoms, 800 eV cutoff): 26 s (18×18×18 k-mesh) and 56 s (25×25×25 k-mesh) on 4 vCPUs (Intel Xeon).", "r²SCAN single point (4 atoms, 15×15×15 k-mesh): 5 s on 4 vCPUs (AMD EPYC).", "Together these used 5.8 vCPU-minutes."]}}